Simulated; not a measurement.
{"formula": "InSiSe3", "space_group": "P-31m", "property": "electric field gradients and quadrupole couplings", "method": {"name": "r²SCAN+rVV10", "program": "dft", "known_error": "In our tests on 74 crystals, 83 quadrupole couplings of various elements lay typically 10% from the measured ones, and within 25% four times in five, though small ones can be far off."}, "notes": ["The gradients are for atoms at rest. Vzz is the tensor's principal value of largest size. A coupling is the size of eQVzz/h, for the isotope's tabulated quadrupole moment Q (Stone, IAEA, INDC(NDS)-0833, 2021).", "Spin–orbit coupling is left out, which can move the gradients at and beside In. In our tests it moved some heavy elements' by next to nothing, and Bi's in Bi₂Se₃ by over half.", "The remaining notes are on the crystal's structure and ground state.", "The gap in r²SCAN+rVV10 is typically 20 to 30% too narrow, by our tests."], "structure": {"cell": {"a": 6.519, "c": 6.788}, "sites": [["In", "2c", "1/3", "2/3", 0], ["Si", "2e", 0, 0, 0.1677], ["Se", "6k", 0.3361, 0, 0.2608]], "relaxed_in": "r²SCAN+rVV10", "starting_structure": "a calculated one, made by putting other elements into a structure from the Materials Project or the Crystallography Open Database and relaxing it with the learned potential PET-OMat"}, "values": {"sites": {"In": {"Vzz_1e21_V_per_m2": -1.72, "asymmetry": 0.0, "Vzz_axis": "along c", "isotope": "115In", "quadrupole_coupling_size_MHz": 32.1, "highest_NQR_line_MHz": 5.35}, "Si": {"Vzz_1e21_V_per_m2": -3.52, "asymmetry": 0.0}, "Se": {"Vzz_1e21_V_per_m2": 18.1, "asymmetry": 0.07}}}, "ground_state": {"method": "r²SCAN+rVV10", "program": "dft", "energy_above_hull_meV_per_atom": 0, "magnetic_order": "none"}, "notes_on_the_results": {"notes": ["By Löwdin's projections, In's p orbital along the axis of Vzz holds 0.55 electrons, and the two across it 0.53 each on average. These counts move charge from anions to cations, so they compare only between sites with like neighbours, and to about 0.03 electron. So small an imbalance says little about the gradient."]}, "run_times": {"this_property": ["r²SCAN+rVV10 single point with electric field gradients (10 atoms, 192 k-points): 10 s on 4 vCPUs (AMD EPYC).", "r²SCAN+rVV10 single point (10 atoms, 192 k-points): 28 s on 4 vCPUs (Intel Xeon).", "Together these used 2.5 vCPU-minutes."]}}